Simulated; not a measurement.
{"formula": "Na2Pb3Te4", "space_group": "C2/m", "property": "refractive index and optical absorption", "method": {"name": "r²SCAN+rVV10 by independent particles, moved to HSE06's gap, without excitons, local fields, phonons or spin–orbit coupling", "program": "dft", "known_error": "In our tests on 54 crystals with direct gaps over 1.2 eV, it missed the refractive index measured below the gap by 3% on average, while Abbe numbers were about a quarter too high, and absorption near the edge was often only half the measured."}, "notes": ["If p, d or f levels of Pb and Te form a band edge, spin–orbit coupling mixes them, which can brighten a weak or forbidden transition, though not one that parity forbids, and can shrink the spread between polarisations.", "The onsets share the error of HSE06's gap. In our tests on 56 compounds of Tl, Pb or Bi, HSE06 without spin–orbit coupling missed the measured gap by 0.5 eV on average, and was usually too wide.", "Coordinates of k are in the reciprocal axes of the conventional cell.", "The remaining notes are on the crystal's structure and ground state.", "Without spin–orbit coupling, the gap in r²SCAN+rVV10 of a compound of Pb, Bi or Po can be far wider than the real one, as it is in PbTe and Bi₂Te₃.", "With spin–orbit coupling a gap in r²SCAN+rVV10 is usually too narrow, so it needn't be nearer the real one than the gap without."], "caution": "Some of these results are doubtful; see the notes after them.", "values": {"refractive_index_at_long_wavelengths": 3.13, "electronic_permittivity": 9.8, "refractive_index_at_589_nm": 4.09, "refractive_index_at_589_nm_by_polarisation": {"at 53° from c": 3.19, "at 15° from a": 4.36, "along b": 4.59}, "birefringence_at_long_wavelengths": 0.592, "birefringence_at_589_nm": 1.399, "abbe_number": null, "onset_of_direct_absorption_at_1_per_μm_eV": 2.0, "onset_above_band_gap_eV": 0.26, "onset_of_direct_absorption_at_10_per_μm_eV": 2.38, "direct_absorption_at_589_nm_per_μm": 3.2, "efficiency_of_an_ideal_solar_cell_0.5_μm_thick_by_direct_absorption_percent": 20.2}, "structure": {"cell": {"a": 15.314, "b": 4.662, "c": 11.935, "beta": 127.78}, "sites": [["Na", "4i", 0.361, 0, 0.6325], ["Pb", "2a", 0, 0, 0], ["Pb", "4i", 0.1881, 0, 0.7998], ["Te", "4i", 0.2418, 0, 0.3123], ["Te", "4i", 0.4048, 0, 0.0924]], "relaxed_in": "r²SCAN+rVV10", "starting_structure": "a calculated one from the Alexandria database"}, "ground_state": {"method": "r²SCAN+rVV10", "program": "dft", "energy_above_hull_meV_per_atom": 81, "magnetic_order": "none"}, "notes_on_the_results": {"notes": ["Every transition is moved up by 0.35 eV, which makes the least direct gap 1.88 eV, as in HSE06. The band gap in HSE06 is 1.74 eV, and without phonons nothing is absorbed between the two.", "The transition across r²SCAN+rVV10's least direct gap, at a point near k = (0, 0.24, 0.5), is weak: its Kane energy 2|p|²/m is 0.26 eV, as a mean over polarisations. The first transition at that point whose mean Kane energy is 1 eV or more lies 0.81 eV higher.", "Some polarisation reaches 1 per μm at 1.97 eV, and at 2.25 eV all of them do, a spread of 0.29 eV. The first polarisation lies along b and the last at 49° from c, 90° apart.", "Up to 9 eV, the mean ε₂, smoothed by 0.1 eV, has peaks of 23 at 3.0 eV and 4.2 at 7.1 eV.", "Light of 589 nm lies above the direct gap, so the index there is the real part of a complex one, which we haven't tested and which can change fast with the wavelength. The mean index rises by 1.2628 from 656 to 486 nm, for an Abbe number of 2.5, which doesn't count, since the crystal absorbs at or near those wavelengths.", "Sunlight (AM1.5G) offers 21.3 mA/cm² above the band gap of 1.74 eV, of which a film 500 nm thick on a mirror, with no reflection at its front, absorbs 15.3 by direct transitions. With only the radiative loss of a perfect absorber with that gap, a film's efficiency would be 20.2%.", "Spin–orbit coupling, which is left out, narrows the least direct gap by 0.73 eV, and may move the onsets by as much. The absorption at 589 nm could then be much stronger. A solar cell's efficiency could be far from this one."]}, "run_times": {"this_property": ["HSE06 single point with band energies (9 atoms, 60 k-points, bands at 6 k-points): 29 s on 16 vCPUs (Intel Xeon).", "r²SCAN+rVV10 single point with independent-particle optics (9 atoms, 48 k-points, 12-point k-mesh for the optics, 120 bands, k·p interpolation between the k-points): 2.3 min on 4 vCPUs (Intel Xeon).", "r²SCAN+rVV10 single point with independent-particle optics (9 atoms, 48 k-points, 1 k-point for the optics, 20 empty bands): 57 s on 4 vCPUs (Intel Xeon).", "Together these used 21 vCPU-minutes."]}}